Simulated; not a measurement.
{"formula": "In3SnBr5", "space_group": "P2_12_12_1", "property": "orbital make-up of the electronic states", "method": {"name": "r²SCAN+rVV10, with Löwdin's projections of the states", "program": "our DFT code", "known_error": "In our tests on 61 crystals, our DFT code and VASP agreed within 0.05 eV on a centre and 1 point on a share nine times in ten, but another choice of orbitals often changes a share by 10 to 60% of itself, and typically moves a centre by 0.1 eV, or by 0.3 for an early metal's d and 0.7 for a metal's p."}, "notes": ["Our DFT code projects the states on free atoms' orbitals, made orthogonal by Löwdin's method, and our own script averages over energy, so counts and shares are approximate.", "A shell's centre is the mean energy of the middle 80% of its filled states, over all its element's atoms, and its marks are the means around their 10% and 90% points. Its count includes its share of the bonds, so a formally empty shell has one too.", "Energies are from the valence-band top, and states are counted down to −17 eV. A shell may have gaps between its marks, so its centre is a mean and needn't be a level. Weight in a distant band can pull a mark far out, and the centre too.", "The shares of the highest filled and the lowest empty state are means over any states that are degenerate with them. Those within 0.3 eV can differ, since a flatter band nearby can outweigh that state.", "The rest of the states lies in shells that aren't named, such as most elements' outer s, or in no orbital, as between the atoms.", "These states are calculated without spin–orbit coupling, which would split Br 4p, In 5p and Sn 5p.", "The remaining notes are on the crystal's structure and ground state.", "The gap of a halide in r²SCAN+rVV10 is typically 25 to 35% too narrow, by our tests."], "values": {"filled_shells": {"In 5s": {"electrons_per_atom": 1.9, "centre_eV": -2.67, "lower_mark_eV": -5.1, "upper_mark_eV": -0.3}, "In 5p": {"electrons_per_atom": 0.9, "centre_eV": null, "lower_mark_eV": null, "upper_mark_eV": -1.5}, "Sn 5s": {"electrons_per_atom": 1.9, "centre_eV": -5.55, "lower_mark_eV": -7.5, "upper_mark_eV": -1.0}, "Sn 5p": {"electrons_per_atom": 1.5, "centre_eV": null, "lower_mark_eV": null, "upper_mark_eV": -1.7}, "Br 4p": {"electrons_per_atom": 5.3, "centre_eV": -2.74, "lower_mark_eV": -4.6, "upper_mark_eV": -1.2}}, "shares_within_0.3_eV_of_the_valence_band_top_percent": {"In 5s": 52, "Br 4p": 40, "In 5p": 3, "Sn 5s": 1, "Sn 5p": 1, "the rest": 1}, "shares_within_0.3_eV_of_the_conduction_band_bottom_percent": {"In 5p": 50, "Sn 5p": 28, "Br 4p": 8, "In 5s": 2, "Sn 5s": 1, "the rest": 11}, "shares_of_the_highest_filled_state_percent": {"In 5s": 59, "Br 4p": 36, "In 5p": 2, "Sn 5p": 1, "Sn 5s": 1, "the rest": 1}, "shares_of_the_lowest_empty_state_percent": {"In 5p": 57, "Sn 5p": 22, "Br 4p": 6, "In 5s": 3, "the rest": 12}}, "structure": {"cell": {"a": 8.304, "b": 8.991, "c": 15.176}, "sites": [["In", "4a", 0.0531, 0.1057, 0.2121], ["In", "4a", 0.0888, 0.1827, 0.5238], ["In", "4a", 0.2145, 0.6994, 0.4456], ["Sn", "4a", 0.0638, 0.5478, 0.7], ["Br", "4a", 0.0825, 0.8346, 0.6299], ["Br", "4a", 0.101, 0.005, 0.9801], ["Br", "4a", 0.1073, 0.4703, 0.1027], ["Br", "4a", 0.2315, 0.1774, 0.7311], ["Br", "4a", 0.2474, 0.3362, 0.3427]], "relaxed_in": "r²SCAN+rVV10", "starting_structure": "a calculated one from the Materials Cloud three-dimensional crystals database, as copied in the data set Massive Atomic Diversity"}, "ground_state": {"method": "r²SCAN+rVV10", "program": "our DFT code", "energy_above_hull_meV_per_atom": 15, "magnetic_order": "none"}, "notes_on_the_results": {"notes": ["Part of In 5p lies far down, among the s bands, which pull its lower mark down to −15.0 eV, and can pull its centre too, which comes out at −4.76 eV, so neither is given as a value.", "Part of Sn 5p lies far down, among the s bands, which pull its lower mark down to −13.7 eV, and can pull its centre too, which comes out at −4.44 eV, so neither is given as a value."]}, "run_times": {"this_property": ["Our DFT code, r²SCAN+rVV10 single point with density of states (36 atoms, 3×3×3 k-mesh, 196-point k-mesh for the density of states): 4.9 min on 16 vCPUs (AMD EPYC)."]}}